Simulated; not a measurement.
{"formula": "Ba2VO4", "space_group": "Pnma", "property": "band gap and magnetic moments under pressure", "method": {"name": "r²SCAN+U (U = 1 eV on V), from cells of slightly less and more volume with the shape and atoms relaxed, at 0 K", "program": "dft", "known_error": "In our tests of r²SCAN on nine mostly stiff crystals without moments, the gap's dE/d ln V was on average 1.0 eV from the measured one and its dE/dP 7 meV per GPa, though a soft crystal's error per GPa can be many times that, and those tests say nothing of a magnet's slopes."}, "notes": ["The remaining notes are on the crystal's structure and ground state.", "r²SCAN+U can choose the wrong magnetic order, or give one to a crystal that really has none.", "A U can give moments to a compound with one d electron that really has none, as it does the metal SrVO₃, and VO₂, whose ions really pair."], "caution": "Some of these results are doubtful; see the notes after them.", "structure": {"cell": {"a": 7.691, "b": 5.982, "c": 10.444}, "sites": [["Ba", "4c", 0.0007, 0.25, 0.1958], ["Ba", "4c", 0.152, 0.25, 0.5735], ["V", "4c", 0.2175, 0.25, 0.9209], ["O", "4c", 0.3225, 0.25, 0.0767], ["O", "4c", 0.4867, 0.25, 0.589], ["O", "8d", 0.2033, 0.0031, 0.3539]], "relaxed_in": "r²SCAN+U (U = 1 eV on V)", "starting_structure": "a guess, made by putting other elements into another crystal's structure, and relaxing or resizing it with learned potentials"}, "values": {"gap_slope_with_pressure_meV_per_GPa": 2.2, "gap_slope_with_log_volume_eV": -0.14, "least_direct_gap_slope_with_log_volume_eV": -0.19, "log_moment_slope_with_log_volume": 0.1, "hydrostatic_bulk_modulus_GPa": 62.7}, "ground_state": {"method": "r²SCAN+U", "program": "dft", "energy_above_hull_meV_per_atom": 6, "band_gap_eV": 0.98, "magnetic_order": "ferromagnetic", "kind_of_order_is_decided_in_this_method": false}, "notes_on_the_results": {"notes": ["With 2% less and more volume (steps of 0.02 in ln V), and the shape and atoms relaxed, in the same magnetic order, the pressure changes by +1.33 and −1.18 GPa, which is a bulk modulus of 62.7 GPa. Each 1% of volume changes a by 0.21%, b by 0.37% and c by 0.43%.", "The r²SCAN+U gap changes by +3 meV when squeezed and by −3 meV when stretched, so dE/d ln V is −0.14 eV and dE/dP is 2.2 meV per GPa.", "The least direct gap changes by +4 meV when squeezed and by −4 meV when stretched, so its dE/d ln V is −0.19 eV and its dE/dP is 3.0 meV per GPa.", "The integral of the spin density's size, which is 0.16 μB per atom, changes by −0.19% when squeezed and by +0.20% when stretched, so d ln m/d ln V is 0.10. The net moment doesn't change.", "Its elastic constants didn't settle whether the structure is mechanically stable, and these results are for it with its symmetry kept.", "A slope of under 1 eV in the volume is within the method's error, so even its sign is unsure.", "The remaining notes are on the crystal's structure and ground state.", "The crystal lies 6 meV per atom above another structure of this formula, one from the Materials Project in space group P2_1/c.", "The lowest calculated mixture of competing phases rests on the fitted energy of V, with which that metal's compounds are usually off by 0.1 eV for each of its atoms, and seldom by over 0.3. Alloys and other metal-rich compounds of V are left out in r²SCAN+U, and one of them might lower the mixture.", "The magnetic order is undecided, since the lowest states are too close to rank with confidence.", "The gap depends on the order: in r²SCAN+U and on the same k-points, another state, with opposed spins and no net moment, has a gap that is 0.12 eV wider."]}, "run_times": {"this_property": ["r²SCAN+U relaxation in a fixed cell, 6 runs (28 atoms, 80 k-points, spin-polarised): from 37 s (3 steps) to 77 s (6 steps) on 16 vCPUs (AMD EPYC), summing to 5.8 min.", "r²SCAN+U single point with band energies, 3 runs (28 atoms, 80 k-points, bands at 57 k-points, spin-polarised): 38 to 52 s each on 16 vCPUs (AMD EPYC), summing to 2.2 min.", "Together these used 2.1 vCPU-hours."]}}